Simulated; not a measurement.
{"formula": "ZnTiW(PO4)3", "space_group": "R3c", "property": "refractive index and optical absorption", "method": {"name": "r²SCAN+U by independent particles, moved to HSE06's gap, without excitons, local fields, phonons or spin–orbit coupling", "program": "dft", "known_error": "We have no test on magnets, and in our tests on 54 other crystals with direct gaps over 1.2 eV, it missed the refractive index measured below the gap by 3% on average."}, "notes": ["In a magnet one shift for all transitions is crude, and those within an ion's own shell, which colour many such crystals, are missing. If p, d or f levels of W form a band edge, spin–orbit coupling mixes them, which can brighten a weak or forbidden transition, though not one that parity forbids.", "Spin–orbit coupling, which is left out, may change the gap and this spectrum.", "The onsets share the error of HSE06's gap. In our one test on a magnet of a 4d or 5d metal HSE06's gap was about 2 eV wider than the measured one, and in 44 magnetic insulators of 3d metals it missed by 0.7 eV on average.", "Coordinates of k are in the reciprocal axes of the conventional cell.", "The remaining notes are on the crystal's structure and ground state.", "The gap in r²SCAN+U may be too narrow, but a U on Mo or W can also open a gap in a crystal that is really a metal.", "The magnetic orders were compared without spin–orbit coupling, which is strong on W, and can change which is lowest.", "r²SCAN+U can choose the wrong magnetic order, or give one to a crystal that really has none."], "caution": "Some of these results are doubtful; see the notes after them.", "structure": {"cell": {"a": 8.681, "c": 20.747}, "sites": [["Zn", "6a", 0, 0, -0.0012], ["Ti", "6a", 0, 0, 0.1443], ["W", "6a", 0, 0, 0.3571], ["P", "18b", 0.0085, 0.3015, 0.2488], ["O", "18b", 0.0017, 0.1907, 0.189], ["O", "18b", 0.0091, 0.1866, 0.9237], ["O", "18b", 0.0217, 0.2151, 0.3092], ["O", "18b", 0.1744, 0.4885, 0.2397]], "relaxed_in": "r²SCAN+U (U = 1.4 eV on Ti and 3 eV on W)", "starting_structure": "a calculated one from the Alexandria database"}, "values": {"refractive_index_at_long_wavelengths": 2.22, "electronic_permittivity": 4.91, "refractive_index_at_589_nm": 1.8, "refractive_index_at_589_nm_by_polarisation": {"across c": 1.87, "along c": 1.65}, "birefringence_at_long_wavelengths": 0.485, "birefringence_at_589_nm": 0.216, "abbe_number": null, "onset_of_direct_absorption_at_1_per_μm_eV": 0.58, "onset_above_band_gap_eV": 0.06, "onset_of_direct_absorption_at_10_per_μm_eV": 1.25, "direct_absorption_at_589_nm_per_μm": 0.0089, "efficiency_of_an_ideal_solar_cell_0.5_μm_thick_by_direct_absorption_percent": 8.4}, "ground_state": {"method": "r²SCAN+U", "program": "dft", "energy_above_hull_meV_per_atom": 57, "magnetic_order": "ferromagnetic", "kind_of_order_is_decided_in_this_method": false}, "notes_on_the_results": {"notes": ["The least direct gap is 0.52 eV, as in HSE06. That is also its band gap.", "The transition across r²SCAN+U's least direct gap, at the zone-boundary point k = (0, 0.5, 1), is forbidden or nearly so: its Kane energy 2|p|²/m is under 0.01 eV. No transition at that point up to 3.0 eV higher has a mean Kane energy of 1 eV.", "The polarisations' onsets lie close together: their spread, from where one reaches 1 per μm to where all do, is 0.01 eV.", "Up to 8 eV, the mean ε₂, smoothed by 0.1 eV, has peaks of 3.7 at 0.8 eV, 2.0 at 1.3 eV, 2.2 at 4.1 eV and 1.2 at 5.4 eV.", "Light of 589 nm lies above the direct gap, so the index there is the real part of a complex one, which we haven't tested and which can change fast with the wavelength. The mean index rises by 0.1361 from 656 to 486 nm, for an Abbe number of 5.9, which doesn't count, since the crystal absorbs at or near those wavelengths.", "Sunlight (AM1.5G) offers 66.0 mA/cm² above the band gap of 0.52 eV, of which a film 500 nm thick on a mirror, with no reflection at its front, absorbs 36.5. With only the radiative loss of a perfect absorber with that gap, a film's efficiency would be 8.4%.", "Where absorption is strong near so narrow a direct gap, a small error in that gap changes the index greatly, even at long wavelengths. So the index, the permittivity and any birefringence may be far off.", "HSE06 can hold up moments and open a false gap in a compound of a 4d or 5d metal that is really a metal, as many ruthenates and molybdates are.", "The remaining notes are on the crystal's structure and ground state.", "Started from a learned potential's guess instead, DFT relaxes the crystal into another form, with space group Cc and 12.58 Å³ per atom, which is 16 meV per atom lower, and which the energy above the hull doesn't count.", "The lowest calculated mixture of competing phases rests on the fitted energy of W, with which that metal's compounds are usually off by 0.1 eV for each of its atoms, and seldom by over 0.3. Alloys and other metal-rich compounds of W are left out in r²SCAN+U, and one of them might lower the mixture.", "The magnetic order is undecided, since the lowest states are too close to rank with confidence.", "The gap depends on the order: in r²SCAN+U and on the same k-points, another state, with opposed spins and no net moment, has a gap that is 0.18 eV wider."]}, "run_times": {"this_property": ["HSE06 single point with band energies (36 atoms, 16 k-points, bands at 2 k-points, spin-polarised): 1.9 min on 16 vCPUs (AMD EPYC).", "PBEsol+U single point (36 atoms, 9 k-points, spin-polarised): 21 s on 4 vCPUs (AMD EPYC).", "HSE06 single point (36 atoms, 16 k-points, spin-polarised): 48 s on 16 vCPUs (AMD EPYC).", "r²SCAN+U single point with independent-particle optics (36 atoms, 108 k-points, 249 bands, k·p interpolation between the k-points, spin-polarised): 92 s on 16 vCPUs (AMD EPYC).", "r²SCAN+U single point with independent-particle optics (36 atoms, 108 k-points, 1 k-point for the optics, 65 empty bands, spin-polarised): 77 s on 16 vCPUs (AMD EPYC).", "Together these used 89 vCPU-minutes."]}}